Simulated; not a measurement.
{"material": "amorphous Sn₇₀Si₃₀ oxide", "nominal_atomic_percent": {"O": 66.67, "Si": 10.0, "Sn": 23.33}, "how_its_cells_were_made": "The learned potential PET-MAD-S 1.6 cooled 6 melts of about 100 atoms (starting temperature 3400 to 4100 K) at 75 to 90 K/ps, with its pressure corrected to DFT's, to 45% of their starting temperature, and then to 300 K in a few ps. VASP, in r²SCAN+rVV10 without spin, then relaxed each glass's atoms and volume at 0 K. Springs kept the hot anions from pairing. So fast a quench leaves more disorder than a real glass has, and the composition may really crystallise or unmix.", "cells": 6, "density": {"method": "The volume that VASP's r²SCAN+rVV10 gave after the learned potential's quench.", "known_error": "It was 4% from the measured density (root mean square) in 45 oxide glasses and dense films.", "g_per_cm3": 5.28}, "thermal_conductivity": {"method": "Calculated by the harmonic theory of Allen and Feldman, in r²SCAN+rVV10 without spin, by our plane-wave PAW DFT code. That relaxed each cell's atoms again at its volume, to 0.003 eV/Å, and found its force constants by perturbation theory, at 500 eV and Γ. They were interpolated to 4×4×4 wavevectors, with the long-ranged forces of the Born charges. A mode's diffusivity sums its couplings to the others by the heat flux, and we gave that sum's delta function a Gaussian's standard deviation of 1.2 to 1.3 meV, which is four spacings of the lower half of the modes. The modes have Bose–Einstein statistics, and the structure is frozen at every temperature. Anharmonicity, the long free paths of sound waves, any electrons' heat and a film's interfaces are left out.", "known_error": "It usually reads low, and it failed its check on films. For about 55 bulk oxide glasses at room temperature, it gave a median 0.8 of the measured value, and 0.65 to 1.1 for eight in ten. About a quarter of those were measured as diffusivities, which we multiplied by our own heat capacities. For 19 oxide and nitride films the median was 0.8 too, but that range was 0.5 to 1.6, and it predicted the changes between one laboratory's films no better than assuming none. In–Zn and In–Ga–Zn oxides read 0.45 to 0.75, and no oxide of Hf or Zr could be checked. Other temperatures are nearly unchecked, and the cold values can be much lower still, as Si₃N₄'s was at 100 K.", "numerical_tests": "In tests on three to fourteen oxide cells each, other k-points, a higher cutoff or HSE06 moved the value at 300 K by under 2%. Twice the atoms moved Al₂O₃'s by 2%, and SiO₂'s by −1 ± 8%. VASP's force constants, with our own sum, agreed within 3% in two cells.", "cautions": ["Some of these results are doubtful; see the notes after them."], "at_300_k_w_per_m_k": 0.66, "its_standard_error_over_the_cells": 0.02, "by_cell_at_300_k_w_per_m_k": {"1": 0.705, "2": 0.693, "3": 0.644, "4": 0.712, "5": 0.644, "6": 0.561}, "thermal_diffusivity_at_300_k_mm2_per_s": 0.293, "by_temperature_w_per_m_k": {"100 K": 0.379, "150 K": 0.494, "200 K": 0.57, "250 K": 0.622, "300 K": 0.66, "400 K": 0.707, "500 K": 0.734, "600 K": 0.751}, "notes_on_the_results": {"cautions": ["In cell 2, some interpolated modes away from Γ are imaginary, and are left out."]}}, "minimum_thermal_conductivity": {"method": "Cahill and Pohl's formula, for comparison, with the speeds of sound from Voigt's averages of VASP's r²SCAN+rVV10 elastic constants. For those a learned potential proposed how the ions follow a strain.", "known_error": "For about 75 oxides and nitrides, the value at 300 K was a median 1.0 times the measured one, and 0.7 to 1.6 for eight in ten. Such cells' Young's moduli average about a fifth under the measured ones, so the speeds are probably a tenth low.", "longitudinal_and_transverse_speeds_km_per_s": [5.02, 2.69], "at_300_k_w_per_m_k": 0.94, "at_high_temperature_w_per_m_k": 1.0}, "thermodynamics": {"method": "Our harmonic sums over the same r²SCAN+rVV10 modes of our DFT code, at constant volume.", "known_error": "They weren't checked against measurements. They leave out anharmonicity, expansion, the glass transition and the configurational entropy.", "heat_capacity_j_per_g_k": {"100 K": 0.174, "150 K": 0.26, "200 K": 0.33, "250 K": 0.384, "300 K": 0.426, "400 K": 0.484, "500 K": 0.519, "600 K": 0.542}, "vibrational_entropy_at_300_k_j_per_k_and_mole_of_atoms": 18.2, "zero_point_energy_mev_per_atom": 79.2}, "vibrations": {"method": "Our sums over the same harmonic r²SCAN+rVV10 modes and Allen–Feldman diffusivities of our DFT code, with the cells pooled. A participation ratio is 1 where all atoms share a mode's energy equally.", "known_error": "They weren't checked against measurements. In four cells of various glasses, VASP's wavenumbers agreed within about 5 cm⁻¹ (root mean square). So small a cell describes the lowest band poorly, and overstates a localised mode's participation ratio.", "columns": ["per cent of the modes", "their mean diffusivity in mm²/s", "per cent of the conductivity at 300 K", "their mean participation ratio at Γ", "per cent of the infrared intensity at Γ, by the Born charges of every cell"], "by_wavenumber_per_cm": {"0 to 100": [8.2, 0.616, 24.4, 0.26, 1.0], "100 to 200": [17.6, 0.401, 32.9, 0.34, 4.6], "200 to 300": [15.4, 0.273, 18.2, 0.38, 9.2], "300 to 400": [11.8, 0.185, 8.5, 0.29, 8.9], "400 to 500": [11.3, 0.171, 6.5, 0.26, 13.3], "500 to 600": [10.8, 0.17, 5.1, 0.23, 14.3], "600 to 700": [7.4, 0.139, 2.4, 0.16, 8.9], "700 to 800": [5.6, 0.092, 1.0, 0.1, 7.2], "800 to 900": [3.5, 0.074, 0.4, 0.06, 7.6], "900 to 1000": [3.8, 0.079, 0.3, 0.07, 10.6], "1000 to 1100": [3.3, 0.092, 0.3, 0.06, 9.3], "1100 to 1200": [1.1, 0.097, 0.1, 0.05, 4.8], "1200 to 1300": [0.1, 0.041, 0.0, 0.03, 0.2]}}, "dielectric_response": {"method": "Perturbation theory in r²SCAN+rVV10 by our DFT code, on a shifted 2×2×2 mesh, with the ions' part from the harmonic modes at Γ. One soft mode can dominate that part in a cell, so these are medians over every cell.", "known_error": "These weren't themselves checked against measurements. In 356 oxide cells both constants were a median 2% above those of a method in VASP, whose static constant erred by about 25% against measured oxides. That one was 1.6 to 1.8 times too high for five of nine films with much La or Zr, and only 0.4 to 0.6 of the four highest measured constants, those of Nb₂O₅, SrTa₂O₆, LaLuO₃ and a bismuth borate.", "electronic_dielectric_constant": 3.61, "static_dielectric_constant": 12.0, "mean_born_charges_e": {"O": -1.92, "Si": 3.42, "Sn": 4.02}}, "run_times": ["r²SCAN+rVV10 relaxation, perturbation theory with a field and Allen–Feldman sums in our DFT code, 6 runs (99 to 102 atoms): 353 to 651 s each on 16 vCPUs (AMD EPYC)."]}